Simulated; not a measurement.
{"formula": "MnRuAs", "space_group": "Pnma", "property": "Bader charges", "method": {"name": "r²SCAN, with Bader's analysis of the density", "program": "our DFT code", "known_error": "In our tests on over 100 crystals, our DFT code's and VASP's mean charges of an element differed by 0.01 e in the median, and by about 0.3 e at most, in perchlorates, where our DFT code's match a calculation with all the electrons."}, "notes": ["A Bader charge is not an oxidation state: in a salt it's usually smaller, and in an alloy it also counts how the atoms share the space.", "Our own script averages the atoms' charges, and gives any maximum of the density on a bond between two like atoms of a non-metal or metalloid to those atoms.", "Electrons between the atoms, as in an electride, count as an atom's unless the density has a maximum there.", "The remaining notes are on the crystal's structure and ground state.", "r²SCAN can give a metal moments that are too large, or that the real one lacks, and can choose the wrong order.", "r²SCAN's large moments on Mn made several metals' volumes over 5% too large in our tests."], "caution": "The crystal's structure or ground state is in some doubt; see the notes after the results.", "structure": {"cell": {"a": 6.368, "b": 3.899, "c": 7.251}, "sites": [["Mn", "4c", 0.0241, 0.25, 0.1736], ["Ru", "4c", 0.1556, 0.25, 0.5595], ["As", "4c", 0.277, 0.25, 0.8718]], "relaxed_in": "r²SCAN", "starting_structure": "a calculated one from the Open Quantum Materials Database"}, "values": {"mean_charges_e": {"Mn": 0.89, "Ru": -0.4, "As": -0.49}, "mean_basin_volumes_Å3": {"Mn": 11.8, "Ru": 16.8, "As": 16.4}}, "ground_state": {"method": "r²SCAN", "program": "our DFT code", "energy_above_hull_meV_per_atom": 23, "magnetic_order": "antiferromagnetic"}, "notes_on_the_results": {"notes": ["The remaining notes are on the crystal's structure and ground state.", "The crystal lies 23 meV per atom above another structure of this formula, a measured one (COD 1008987) in space group P-62m.", "The ground state's bands, in r²SCAN, touch or overlap only slightly, and that functional can close a real gap."]}, "run_times": {"this_property": ["Our DFT code, r²SCAN single point with Bader charges (24 atoms, 264 k-points, spin-polarised): 3.9 min on 16 vCPUs (Intel Xeon)."]}}